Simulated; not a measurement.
{"formula": "MgWO4", "space_group": "P2/c", "property": "the band gap in LAK, TASK, mTASK or HLE17, semilocal stand-ins for a hybrid", "method": {"name": "a meta-GGA made for gaps, starting from the crystal as relaxed in r²SCAN", "program": "VASP 6.6.1", "settings": {"functional": "mTASK"}, "run_in": "mTASK", "in_general": "Each meta-GGA is self-consistent on the ground state's structure and magnetic order, without spin–orbit coupling. In our tests against measured gaps, mean errors for s–p semiconductors and wide-gap insulators were: TASK +0.1 and −0.5 eV, mTASK +0.4 and +0.5, LAK −0.2 and −2.4, HLE17 −0.3 and −1.7, and r²SCAN −0.6 and −2.5. All were low for oxides with empty d shells, and TASK averaged −0.7 in oxides and fluorides. VASP gives the levels, and our own scripts find the band edges. Any check in GPAW calls Libxc through a wrapper of our own for LAK and HLE17, and makes some of its PAW files afresh."}, "values": {"band_gap_in_mTASK_in_eV": 4.46, "excess_of_the_least_direct_gap_over_the_band_gap_in_mTASK_in_eV": 0.07}, "structure": {"cell": {"a": 4.685, "b": 5.687, "c": 4.923, "beta": 90.5}, "sites": [["Mg", "2e", 0, 0.1712, 0.25], ["W", "2f", 0.5, 0.6827, 0.25], ["O", "4g", 0.243, 0.1229, 0.5995], ["O", "4g", 0.284, 0.3925, 0.0634]], "relaxed_in": "r²SCAN", "starting_structure": "a measured one from the Crystallography Open Database"}, "notes_on_the_results": {"notes": ["Band gap in mTASK, by VASP, on the structure that r²SCAN gave: 4.46 eV, indirect, from a point near k = (0.26, 0, −0.28) to the zone-boundary point k = (0, 0.5, 0). The least direct gap is 4.52 eV, at the zone-boundary point k = (0, 0.5, 0). Here k is in the reciprocal axes of the conventional cell.", "Band gap in r²SCAN itself, by our DFT code in the ground state: 3.80 eV, indirect, from the zone-boundary point k = (0.5, 0, 0) to the zone-boundary point k = (0, 0.5, 0)."]}, "run_times": {"this_calculation": ["VASP, mTASK ground state and band-edge search (12 atoms, 72 k-points): 2.5 min on 16 vCPUs (Intel Xeon)."]}}